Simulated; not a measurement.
{"fragment": "AlCl2", "formula": "AlCl2", "face": "Co(0001)", "about": "Part of a network of reactions for the thermal atomic layer deposition of Co on itself. The slab was cut from the crystal at rev-vdW-DF2's lattice (a = 2.478, c = 4.003 Å), and is 6.0 Å thick, with its lowest 50% of atoms held. It's a magnet in rev-vdW-DF2, with up to 1.7 μB on an atom, and the learned potentials that proposed its structures take no spin. In rev-vdW-DF2's tests of this slab with Cl, CO and an adatom, a finer k-mesh than the energies' moved an energy of adsorption by up to 0.02 eV (1.2%), a wider cell (where the site was the same) by 0.01 eV (0.7%), and more held layers by 0.02 eV (0.9%), where the percentages are of those energies' mean size. r²SCAN+rVV10 makes the clean slab a stronger magnet than rev-vdW-DF2 does (1.80 μB an atom against 1.67), and can stand apart on it: counted from CH₄ and H₂, it puts a C atom 0.67 eV higher, against at most 0.13 on the pure metals without spin.", "method": "Plane-wave PAW DFT. rev-vdW-DF2 made the structures and vibrations, from starts that learned potentials proposed, and r²SCAN+rVV10, optB88-vdW and RPBE are single points on those structures. optB88-vdW is close kin to rev-vdW-DF2, so their agreement shows little, and RPBE has no dispersion, so it binds large fragments too weakly. A star marks what is adsorbed. Each fragment is alone in its cell on a clean face, where a film that grows is crowded and rough. Energies are electronic, with no zero-point energy unless they say so. The slab is Co64, with its lowest 32 atoms held, in a cell of 0.85 nm² by 22.5 Å, with a dipole correction. Its k-mesh is 2×2 shifted for structures and 3×3 shifted for energies, which are extrapolated from a Gaussian smearing of 0.2 eV. Each energy had a search for lower electronic states. rev-vdW-DF2's also tested for a magnet, and the other methods have spin only where it found one. Free molecules and solids were relaxed in rev-vdW-DF2 too, in cells and meshes of their own, and each method has one cutoff for them and the slab. Atoms count as bonded within 1.22 times the sum of their covalent radii plus 0.1 Å, and hollows of different stacking aren't told apart. Wavenumbers are with the slab held still, so by the reduced mass the stretch of a bond to one of its atoms is too low, by up to about half where that atom is much the lighter.", "search": "The learned potential PET-MAD relaxed 112 starts, which were made by docking it at random sites. It then tried 64 changes to the lowest. Another learned potential relaxed 144 more starts. DFT relaxed 4 of the proposed structures.", "known_errors": ["Against 9 binding energies of H, O and small molecules on Ru, Rh and Ir, derived from measurements, the mean absolute error was 0.33 eV (29% of the mean size) in rev-vdW-DF2, 0.49 (43%) in r²SCAN+rVV10, 0.33 (29%) in optB88-vdW and 0.29 (25%) in RPBE. In rev-vdW-DF2, all of them were too strong. RPBE's error is mostly that of NH₃ and two alkanes, which it binds too weakly or not at all. In rev-vdW-DF2, 7 differences between them of over 0.2 eV (0.61 on average) were 25% off, and 100% had the right sign. So rev-vdW-DF2 missed our pass mark (0.2 eV and 25%, with differences under 50% off and 85% right in sign). Trends between faces are barely tested. No measured case had a halogen, a precursor or a large ligand, or was on Mo or a compound.", "In all 26 whole reactions that were checked against tabulated enthalpies (of metal halides, carbonyls and RuO₄), all four methods put the way from the gaseous precursor to the film too far uphill, by a mean 1.6 to 1.9 eV a molecule (47% to 57% of the mean size). Their spread doesn't show this error, and how it's shared among the steps is unknown.", "A random 75 early fragments were searched again, about three times as hard and from another seed. In rev-vdW-DF2 that found a state over 0.1 eV lower (3% of a mean formation energy) in 6 of them, by at most 0.8 eV. The larger ones among them had had about 50 to 65 starts on PET-MAD, where later ones have 112."], "first_starts_that_became_something_else_on_PET-MAD": {"AlCl* + Cl*": 37, "Al* + 2 Cl*": 17}, "formation_energy_eV": {"reaction": "Al(solid) + 2 HCl(g) → AlCl2* + H2(g)", "rev-vdW-DF2": -3.49, "r²SCAN+rVV10": -3.65, "optB88-vdW": -3.7, "RPBE": -2.7, "range": "1.00 eV, 30% of their mean size (0.21 eV without RPBE)", "signs": "agree"}, "in_rev-vdW-DF2": {"bonded": "Al to 3 Co; Cl to 1 Co", "bonds_to_the_slab_Å": {"Al1–Co(s)": [2.42, 2.43, 2.72], "Cl2–Co(s)": [2.45]}, "own_bonds_Å": {"Al1–Cl2": 2.25, "Al1–Cl3": 2.11}, "bader_charge_e": 0.41, "bader_charges_e": {"Al1": 1.92, "Cl2": -0.71, "Cl3": -0.79}, "work_function_eV": {"clean": 5.21, "with_it": 5.66}, "d_band_centre_of_the_bonded_atoms_when_clean_eV": -1.39, "moment_of_the_cell_μB": {"clean": 106.89, "with_it": 106.12}, "largest_move_of_a_slab_atom_Å": 0.09, "wavenumbers_cm-1": "30 31 48 77 97 139 202 349 531", "poses_and_their_eV_above_it_on_the_structures_mesh": [["Al to 3 Co; Cl to 1 Co", 0.0], ["Al to 4 Co; Cl to 1 Co", 0.0]], "structure_Å": "Al1 0.00 0.00 2.02; Cl2 -1.91 1.08 2.52; Cl3 0.98 -0.55 3.81; Co(s) 0.86 0.95 -0.03; Co(s) -0.40 -1.23 -0.03; Co(s) -1.66 0.95 0.09"}, "doubts": ["Some of these results are doubtful; see the notes after them."], "notes_on_the_results": {"doubts": ["In DFT 1 of its 4 starts didn't stay whole, and the lowest of those became AlCl* + Cl*, so this minimum may be a high and short-lived one, whose energy is no guide to how strongly the face binds it."]}, "run_times": ["a search for a fragment's poses with the learned potential PET-MAD (67 atoms): 540 s on 16 vCPUs (Intel Xeon).", "relaxations with a learned potential, and not DFT (67 atoms): 25 s on one shared H100.", "rev-vdW-DF2 relaxation of a slab, 5 runs (64 to 67 atoms): 82 to 241 s each on 16 vCPUs (AMD EPYC, Intel Xeon).", "rev-vdW-DF2 single point on a slab, with a search for lower electronic states, 3 runs (64 to 67 atoms): 138 to 294 s each on 16 vCPUs (Intel Xeon).", "r²SCAN+rVV10 single point on a slab, with a search for lower electronic states, 2 runs (64 to 67 atoms): 241 to 852 s each on 16 vCPUs (AMD EPYC, Intel Xeon).", "optB88-vdW single point on a slab, with a search for lower electronic states, 2 runs (64 to 67 atoms): 194 to 277 s each on 16 vCPUs (Intel Xeon).", "RPBE single point on a slab, with a search for lower electronic states, 2 runs (64 to 67 atoms): 124 to 221 s each on 16 vCPUs (AMD EPYC, Intel Xeon).", "rev-vdW-DF2 force constants of an adsorbate by finite differences in the DFT code (67 atoms): 459 s on 16 vCPUs (Intel Xeon)."]}